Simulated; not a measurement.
{"formula": "La2ZnGa7", "space_group": "P-4m2", "property": "optical response and colour of a metal", "method": {"name": "r²SCAN", "program": "dft", "known_error": "In our tests on 21 metals, its reflectance near 633 nm missed the measured one by 4 percentage points in the median, but by 19 to 28 in copper, TiN and AuAl₂, and in an earlier test by 38 in VN."}, "notes": ["The spectrum is that of independent particles, without local fields or spin–orbit coupling. The free electrons' damping isn't calculated, but taken as 0.1 eV. The transitions between bands are smeared by 0.1 eV, and their lifetimes, which would smooth peaks and dips, are left out.", "A reflectance is a flat surface's at normal incidence, and the colour is that of its mirror reflection in daylight. They and ε are means over polarisations. The film is free-standing and has that mean ε, and the sunlight is AM1.5G. The sphere is far smaller than the wavelength, and a value for a range is a mean over photon energy.", "r²SCAN misplaces the f levels of La, so the transitions from or to them are unreliable.", "The lowest plasmon is taken as the first energy at which ε₁ rises through zero with an ε₂ under 2, or under 5 if that zero is sharp. The strongest peak of energy loss can lie far higher. Over 8 eV ε₁ often grazes zero, so the plasmon can be many eV wide, and another zero could have counted. Its energy hasn't been tested against measurement."], "values": {"unscreened_plasma_energy_of_free_electrons_eV": 4.35, "least_unscreened_plasma_energy_over_polarisations_eV": 2.89, "polarisation_of_plasmon_and_onset": "across c", "lowest_plasmon_eV": 13.51, "interband_onset_eV": null, "reflectance_percent": {"450 nm": 61, "550 nm": 61, "633 nm": 62, "650 nm": 63}, "permittivity_at_633_nm": {"ε1": -5.0, "ε2": 28}, "interband_ε2": {"0.5 eV": 54, "0.75 eV": 58, "1 eV": 46, "1.25 eV": 40, "1.5 eV": 39, "2 eV": 27, "3 eV": 20, "5 eV": 6.6}, "plasmonic_quality_−ε1/ε2_at_633_nm": 0.18, "colour_CIELAB": {"L*": 82, "a*": 1, "b*": 0, "C*": 1}, "sunlight_absorbed_by_an_opaque_piece_percent": 35, "daylight_through_a_10_nm_film_percent": 16, "width_of_hyperbolic_range_eV": 0.0, "absorption_of_a_small_sphere_in_water_um2_per_um3": {"400 to 700 nm": 11, "700 to 1350 nm": 3.6}, "mean_interband_ε2_from_800_to_2500_nm": 47}, "structure": {"cell": {"a": 4.412, "c": 10.328}, "sites": [["La", "2g", 0, 0.5, 0.248], ["Zn", "1a", 0, 0, 0], ["Ga", "1b", 0.5, 0.5, 0], ["Ga", "1c", 0.5, 0.5, 0.5], ["Ga", "1d", 0, 0, 0.5], ["Ga", "2g", 0, 0.5, 0.6315], ["Ga", "2g", 0, 0.5, 0.8708]], "relaxed_in": "r²SCAN", "starting_structure": "a calculated one from the Alexandria database"}, "ground_state": {"method": "r²SCAN", "program": "dft", "energy_above_hull_meV_per_atom": 0, "magnetic_order": "none"}, "notes_on_the_results": {"notes": ["The free electrons' plasma energy is 4.35 eV (4.9 across c and 2.9 along c). The plasmon is given for light polarised across c, where the crystal conducts best. With the transitions between bands, the lowest plasmon lies at 13.51 eV, where that polarisation's ε₁ rises through zero and ε₂, with the free electrons' part, is 0.21.", "For light polarised across c, the ε₂ of the transitions between bands is already over 1 at 0.3 eV, the lowest energy that is looked at, so no onset is given. A clear window, in which it stays under 1 just above the plasmon, is looked for only where the plasmon lies under 5 eV.", "The absorption of a small sphere of it in water has no strong, clear peak between 0.5 and 5 eV, but rises to 70 μm² per μm³ by 5 eV. The sphere's plasmon needs ε₁ near −3.5 and a small ε₂.", "From 0.39 eV to 1.57 eV, ε₁ is negative for one polarisation and positive for another. But to count as hyperbolic it has to be larger in size than ε₂ in both, and no such range is 0.05 eV wide. Within that stretch it comes nearest at 0.55 eV, where ε is −38 + 75i across c and 26 + 51i along c."]}, "run_times": {"this_property": ["r²SCAN single point with independent-particle optics (10 atoms, 294 k-points, 82 empty bands, k·p interpolation between the k-points): 54 min on 4 vCPUs (AMD EPYC)."]}}